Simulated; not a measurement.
{"title": "S in place of As, by its depth in GaAs(110)", "sort": "surface segregation", "process": "epitaxy on GaAs from the vapour, or its doping, pretreatment or contamination", "equation": "S (deep) + As (shallow) → S (shallow) + As (deep)", "surface": "GaAs(110): unreconstructed, and the face of cleavage rather than the usual one of growth. It is clean.", "series": [{"series": "surface segregation, as the dopant changes (its sublattice: anion sites; crystal: GaAs; face: (110); cover: none)", "what_changes": "the dopant", "here": "S"}, {"series": "surface segregation, as the face changes (dopant: S; its sublattice: anion sites; crystal: GaAs; cover: none)", "what_changes": "the face", "here": "(110)"}, {"series": "surface segregation, as the crystal changes (dopant: S; its sublattice: anion sites; face: (110); cover: none)", "what_changes": "the crystal", "here": "GaAs"}], "method": {"slab": "The slab has 9 atomic layers, and was built at the bulk's r²SCAN+rVV10 lattice constants. Its lowest layer is held, as is the underside's ending of H. The top's reconstruction and cover were chosen, and weren't tested against others. The dopant was relaxed from the lattice's sites, and from those with four neighbours in the lattice also with one bond stretched. No other form, such as an interstitial, was searched for. For this record DFT relaxed all but the 24 held atoms of the slab's 120 (Ga₅₄As₅₃H₁₂S), in a periodic cell of 11.98 by 11.30 Å at 90° (1.35 nm²) that is 30 Å high.", "dft": "Plane-wave PAW DFT in our DFT code, with a cutoff of 510 eV (around which the plane waves fade out), a 2×2 mesh of k-points shifted from Γ by 0.5 and 0.5 of a step, Gaussian smearing of 0.02 eV and a dipole correction. Structures were converged on r²SCAN+rVV10's own forces, to 0.03 eV/Å unless a doubt says otherwise, by our optimiser, in which a learned potential only chooses the next point. Each energy is then a single point with a search for lower electronic states, magnetic ones included. The values in HSE06-D3(BJ), rev-vdW-DF2 and RPBE are such single points on r²SCAN+rVV10's structures, and not those methods' own minima or saddles. RPBE has no dispersion term, so can put a state that dispersion binds, as it does a large adsorbed molecule, far too high. The values on a finer k-mesh are single points on the same structures.", "search": "Each slab was relaxed by DFT from the built lattice, with no search for rebuilt forms, so a lower form may exist.", "warnings": "The optimiser's points go through the program's interface for dynamics, which can warn of a trajectory's energy whenever the search jumps to an unrelated structure. A real change of electronic state at a given structure shows against its single point, and is then listed as a doubt."}, "known_errors": ["This sort of step missed our check against measurements. Against 6 measured segregation enthalpies on Si(001) and Ge(001), r²SCAN+rVV10 was off by 0.29 eV on average (53% of their mean size), and too low in 4. On the same structures the error was 0.30 eV (53%) in HSE06-D3(BJ), 0.26 eV (47%) in rev-vdW-DF2, 0.28 eV (51%) in RPBE. Of 9 differences over 0.3 eV between those cases, r²SCAN+rVV10 had the right sign in 8, and was off by 0.39 eV (72%) on average. The references are all one laboratory's, from growth that may not have reached equilibrium, and no compound was checked.", "On our structures, mostly of non-metals, VASP's single points repeated 133 of r²SCAN+rVV10's barriers to 0.008 eV on average (1% of their mean size), and 159 reaction energies to 0.012 eV (1%). A finer k-mesh moved such values by under 0.01 eV on average (under 1%), and by 0.17 eV at most.", "Segregation energies can depend more on the k-mesh than that average, where the dopant gives a carrier. A dopant can also give its carrier to the surface's own states, and its energy then needn't have levelled off by the deep reference's layer.", "Energies are electronic ones, extrapolated to no smearing, with no zero-point, thermal or entropy terms and no spin–orbit coupling. They hold for this slab and coverage, and the slab's size wasn't varied for this case."], "doubts": ["Some of these results are doubtful; see the notes after them."], "values": [{"quantity": "segregation energy to the top atomic layer", "definition": "The neutral slab's energy with the S atom there, less that with it in the sixth atomic layer, so it's negative where the shallower site is favoured. There is one S atom to 135 Å² of the face, so neither state is the dilute bulk's. A state whose carrier was spread out was also relaxed from the structure and moments of one in which it's trapped.", "eV": {"r²SCAN+rVV10": -0.94, "HSE06-D3(BJ)": -1.03, "rev-vdW-DF2": -0.75, "RPBE": -0.78, "r²SCAN+rVV10 on a finer k-mesh": -0.83}, "agreement": "The slab's 3 methods with dispersion agree on the sign, and span 0.28 eV, or 30% of r²SCAN+rVV10's value. RPBE, without dispersion, has the same sign as r²SCAN+rVV10."}, {"quantity": "segregation energy to the second atomic layer", "definition": "As for the value before, at this site.", "eV": {"r²SCAN+rVV10": -0.46, "HSE06-D3(BJ)": -0.48, "rev-vdW-DF2": -0.39, "RPBE": -0.43, "r²SCAN+rVV10 on a finer k-mesh": -0.35}, "agreement": "The slab's 3 methods with dispersion agree on the sign, and span 0.09 eV, or 20% of r²SCAN+rVV10's value. RPBE, without dispersion, has the same sign as r²SCAN+rVV10."}, {"quantity": "segregation energy to the third atomic layer", "definition": "As for the value before, at this site.", "eV": {"r²SCAN+rVV10": -0.25, "HSE06-D3(BJ)": -0.27, "rev-vdW-DF2": -0.19, "RPBE": -0.21, "r²SCAN+rVV10 on a finer k-mesh": -0.16}, "agreement": "The slab's 3 methods with dispersion agree on the sign, and span 0.08 eV, or 32% of r²SCAN+rVV10's value. RPBE, without dispersion, has the same sign as r²SCAN+rVV10."}, {"quantity": "segregation energy to the fourth atomic layer", "definition": "As for the value before, at this site.", "eV": {"r²SCAN+rVV10": -0.23, "HSE06-D3(BJ)": -0.24, "rev-vdW-DF2": -0.2, "RPBE": -0.22, "r²SCAN+rVV10 on a finer k-mesh": -0.15}, "agreement": "The slab's 3 methods with dispersion agree on the sign, and span 0.04 eV, or 17% of r²SCAN+rVV10's value. RPBE, without dispersion, has the same sign as r²SCAN+rVV10."}], "notes": ["HSE06-D3(BJ)'s values are less sure, since the program warned of the state “S in the third atomic layer”, the state “S in the fourth atomic layer” and the state “S in the sixth atomic layer” (gap may close)."], "states": {"about": "All of these are r²SCAN+rVV10's, unless a key names another method. An atom's number is its place in the cell, and a bonded neighbour is any atom within about 1.3 times the sum of the covalent radii, which at a saddle can be a mere contact. Atoms' moments are Hirshfeld's. A slab's gap and edges are those of the whole thin slab at its k-points, surface states and underside included, so they aren't the material's own. Those points omit Γ, so they can overstate even the slab's gap, and serve only to compare states. The dipole is the whole cell's, and is positive where its positive end is on top.", "each": [{"state": "S in the top atomic layer", "formula": "Ga₅₄As₅₃H₁₂S", "forms_relaxed_by_dft": 1, "bonded_neighbours_Å": {"S2": "Ga4 2.30, Ga14 2.33, Ga5 2.53"}, "bader_charges_e": {"S2": -0.93}, "moments_muB": {"cell": 1.0, "Ga5": 0.49, "As3": 0.12}, "gap_eV": {"r²SCAN+rVV10": 0.9, "HSE06-D3(BJ)": 1.18}, "band_edges_from_the_vacuum_eV": {"r²SCAN+rVV10": {"highest_filled": -4.72, "lowest_empty": -3.81}, "HSE06-D3(BJ)": {"highest_filled": -4.78, "lowest_empty": -3.61}}, "dipole_e_Å": -0.15, "positions_Å": "S2 3.94 1.28 23.11; Ga4 1.92 2.33 22.72; Ga5 6.04 2.68 23.28; Ga14 3.99 -0.09 21.23"}, {"state": "S in the second atomic layer", "formula": "Ga₅₄As₅₃H₁₂S", "forms_relaxed_by_dft": 2, "bonded_neighbours_Å": {"S17": "Ga29 2.40, Ga21 2.43, Ga20 2.43, Ga5 2.56"}, "bader_charges_e": {"S17": -0.96}, "moments_muB": {"cell": 1.0, "Ga5": 0.47, "As2": 0.11, "As3": 0.11}, "gap_eV": {"r²SCAN+rVV10": 0.76, "HSE06-D3(BJ)": 1.02}, "band_edges_from_the_vacuum_eV": {"r²SCAN+rVV10": {"highest_filled": -4.63, "lowest_empty": -3.87}, "HSE06-D3(BJ)": {"highest_filled": -4.68, "lowest_empty": -3.67}}, "dipole_e_Å": -0.25, "positions_Å": "Ga5 5.99 2.73 23.25; S17 5.99 4.16 21.12; Ga20 4.01 5.56 21.27; Ga21 7.97 5.56 21.27; Ga29 5.99 2.73 19.20"}, {"state": "S in the third atomic layer", "formula": "Ga₅₄As₅₃H₁₂S", "forms_relaxed_by_dft": 3, "bonded_neighbours_Å": {"S26": "Ga38 2.44, Ga29 2.47, Ga28 2.47, Ga14 2.57"}, "bader_charges_e": {"S26": -0.96}, "moments_muB": {"cell": 1.0}, "gap_eV": {"r²SCAN+rVV10": 0.21, "HSE06-D3(BJ)": 0.34}, "band_edges_from_the_vacuum_eV": {"r²SCAN+rVV10": {"highest_filled": -4.06, "lowest_empty": -3.85}, "HSE06-D3(BJ)": {"highest_filled": -3.98, "lowest_empty": -3.65}}, "dipole_e_Å": -0.31, "positions_Å": "Ga14 3.99 -0.12 21.38; S26 3.99 1.31 19.25; Ga28 1.97 2.73 19.23; Ga29 6.02 2.73 19.23; Ga38 3.99 -0.09 17.25"}, {"state": "S in the fourth atomic layer", "formula": "Ga₅₄As₅₃H₁₂S", "forms_relaxed_by_dft": 3, "bonded_neighbours_Å": {"S41": "Ga53 2.43, Ga45 2.47, Ga44 2.47, Ga29 2.52"}, "bader_charges_e": {"S41": -0.95}, "moments_muB": {"cell": 1.0, "Ga5": 0.14}, "gap_eV": {"r²SCAN+rVV10": 0.2, "HSE06-D3(BJ)": 0.33}, "band_edges_from_the_vacuum_eV": {"r²SCAN+rVV10": {"highest_filled": -4.13, "lowest_empty": -3.93}, "HSE06-D3(BJ)": {"highest_filled": -4.06, "lowest_empty": -3.73}}, "dipole_e_Å": -0.42, "positions_Å": "Ga29 5.99 2.69 19.25; S41 5.99 4.16 17.20; Ga44 3.97 5.58 17.25; Ga45 8.01 5.58 17.25; Ga53 5.99 2.73 15.24"}, {"state": "S in the sixth atomic layer", "formula": "Ga₅₄As₅₃H₁₂S", "forms_relaxed_by_dft": 3, "bonded_neighbours_Å": {"S65": "Ga77 2.44, Ga68 2.48, Ga69 2.48, Ga53 2.49"}, "bader_charges_e": {"S65": -0.96}, "moments_muB": {"cell": 1.0}, "gap_eV": {"r²SCAN+rVV10": 0.07, "HSE06-D3(BJ)": 0.17}, "band_edges_from_the_vacuum_eV": {"HSE06-D3(BJ)": {"highest_filled": -4.0, "lowest_empty": -3.83}}, "dipole_e_Å": -0.68, "positions_Å": "Ga53 5.99 2.71 15.28; S65 5.99 4.14 13.24; Ga68 3.97 5.57 13.25; Ga69 8.02 5.57 13.25; Ga77 5.99 2.72 11.26"}]}, "notes_on_the_results": {"doubts": ["In the deep reference the dopant's carrier is spread out, while with the dopant in some shallower sites it's trapped on one other atom. Those values include that trapping, which a hybrid tends to favour."]}, "run_times": ["r²SCAN+rVV10 relaxation in our DFT code, with the learned potential PET-MAD choosing the steps, 12 runs (120 atoms): 295 to 1,201 s each on 32 vCPUs (AMD EPYC, Intel Xeon).", "r²SCAN+rVV10 single point in our DFT code, with a search for lower electronic states, 12 runs (120 atoms): 168 to 423 s each on 32 vCPUs (AMD EPYC, Intel Xeon).", "rev-vdW-DF2 single point in our DFT code, with a search for lower electronic states, 5 runs (120 atoms): 122 to 284 s each on 32 vCPUs (AMD EPYC, Intel Xeon).", "RPBE single point in our DFT code, with a search for lower electronic states, 5 runs (120 atoms): 116 to 285 s each on 32 vCPUs (AMD EPYC, Intel Xeon).", "HSE06-D3(BJ) single point in our DFT code, with a search for lower electronic states, 3 runs (120 atoms): 517 to 710 s each on 60 vCPUs (AMD EPYC).", "r²SCAN+rVV10 single point in our DFT code, with a search for lower electronic states, 5 runs (120 atoms): 470 to 741 s each on 60 vCPUs (AMD EPYC).", "HSE06-D3(BJ) single point in our DFT code, with a search for lower electronic states, 2 runs (120 atoms): 36 s each on one H100."]}